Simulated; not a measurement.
{"material": "amorphous Zr₅₄Al₄₆ oxynitride with 45% N", "family": "amorphous high-κ oxides", "design": {"base": "Zr", "second": "Al", "second_percent": 46, "third": null, "third_percent": 0, "fourth": null, "fourth_percent": 0, "nitrogen": 45}, "nominal_atomic_percent": {"Al": 18.81, "N": 26.59, "O": 32.5, "Zr": 22.09}, "method": "One cell of this glass, which learned potentials quenched from the melt and DFT then relaxed. One cell's values scatter about the glass's. Springs kept the hot anions from pairing. So fast a quench leaves more disorder than a real glass has, and the composition may really crystallise or unmix. VASP then calculated the cells in r²SCAN+rVV10 at one k-point, without spin. A cell counts as relaxed if no force is over 0.15 eV/Å. A learned potential proposes how the ions follow a strain or a field, and directions in which it slides are pinned. That can leave one cell's modulus a fifth too high. The moduli are Voigt's averages, an upper bound. Neighbours are counted within 1.32 times the cation's usual distance to its three nearest anions, and their means are over the cations. The mean bond length averages each kind of bond's median. The formation energy is from the elements' crystals and molecules, whose runs had their own cutoff and k-meshes, with no correction. The electrons' responses are plain r²SCAN's. The spectrum is of independent electrons on a finer mesh, with the empty bands raised by HSE06's shift. Tauc's line is fitted where α is 30,000 to 200,000 per cm, and no gap is given where it ends well below the cells' lowest transitions. The index is at 633 nm, from ε∞ in a finite field, with that spectrum's dispersion.", "check_against_measurements": {"summary": "Against measurements on dense films and bulk glasses of oxides and oxynitrides, this method's mean error, and its root-mean-square error in a change, were: density 1% low and 5% (45 cases); Young's modulus 18% low and 21% (29 cases); index 1% high and 3% (34 cases); dielectric constant κ 3% low and 37% (76 cases); Tauc gap 13% low and 23% (31 cases, and 1 with no value). Over amorphous materials of all sorts, they were 1% high and 2% for 50 bond lengths, and 1% high and 13% for 53 coordination numbers. No formation energy or thermal conductivity was compared.", "properties": {"density": {"bar": "met", "least_change_taken_as_resolved": "12%"}, "Young's modulus": {"bar": "missed, with an error in a change of 21% (23% among films), against a bar of 11% and 64% for predicting no change", "least_change_taken_as_resolved": "26%"}, "refractive index": {"bar": "missed, with an error in a change of 4.1% among films, against a bar of 3.5% and 19% for predicting no change", "least_change_taken_as_resolved": "7%"}, "dielectric constant κ": {"bar": "missed, with an error in a change of 37% (45% among films), against a bar of 15% and 90% for predicting no change", "least_change_taken_as_resolved": "57%"}, "Tauc gap": {"bar": "missed, with an error in a change of 23%, against a bar of 9% and 39% for predicting no change", "least_change_taken_as_resolved": "26%"}, "mean bond length": {"bar": "missed, with an error in a change of 2.7% among films, against a bar of 2% and 22% for predicting no change", "least_change_taken_as_resolved": "4%"}, "mean coordination number": {"bar": "missed, with an error in a change of 13% (15% among films), against a bar of 10% and 69% for predicting no change", "least_change_taken_as_resolved": "17%"}}}, "known_limit": "In the comparison with measurements, five of nine films with much La or Zr had a calculated κ of 1.6 to 1.8 times the measured one, though two of LaLuO₃ had a third too little. So a rise in κ that comes from adding either may not be real.", "atoms_in_the_cell": {"Al": 18, "N": 26, "O": 32, "Zr": 22}, "density_g_per_cm3": 4.592, "youngs_modulus_gpa": 143.459, "mean_coordination": 5.25, "mean_bond_length_angstrom": 2.042, "formation_energy_ev_per_atom": -2.508, "static_dielectric_constant": 22.413, "refractive_index": 2.298, "tauc_gap_ev": 3.445, "bulk_modulus_gpa": 136.326, "shear_modulus_gpa": 54.151, "electronic_dielectric_constant": 4.985, "hse06_gap_between_levels_at_gamma_ev": 3.09, "failures": [], "structure_from_the_learned_potential": {"cubic_cell_side_angstrom": 10.682, "positions_angstrom": {"Al": [[9.44, 7.326, 3.241], [5.142, 4.579, 7.407], [1.291, 5.402, 9.107], [4.953, 2.942, 10.071], [2.616, 2.852, 7.612], [9.353, 10.555, 3.839], [5.946, 10.644, 9.73], [7.699, 3.798, 6.997], [1.214, 9.666, 0.852], [0.469, 7.949, 8.101], [9.828, 1.639, 5.714], [6.303, 0.502, 3.585], [3.832, 6.741, 8.031], [9.041, 7.74, 5.71], [3.582, 0.588, 5.199], [9.399, 4.668, 4.58], [7.858, 2.177, 9.797], [7.579, 2.688, 4.633]], "N": [[5.519, 0.365, 5.226], [5.664, 4.505, 0.313], [9.677, 9.148, 8.424], [9.797, 8.795, 4.305], [7.418, 8.126, 6.502], [8.51, 6.312, 4.546], [0.895, 3.288, 2.047], [3.452, 2.304, 6.04], [2.441, 9.357, 2.118], [0.1, 4.097, 10.145], [4.281, 10.292, 10.239], [3.813, 2.351, 0.655], [6.261, 3.049, 6.055], [4.299, 3.236, 8.352], [3.283, 1.502, 3.462], [1.536, 1.871, 8.835], [5.859, 4.871, 3.659], [5.602, 7.994, 4.191], [8.377, 5.028, 0.789], [9.551, 1.344, 10.113], [8.217, 3.666, 8.754], [0.443, 5.05, 4.562], [9.091, 3.398, 5.896], [6.194, 1.712, 9.357], [0.371, 0.577, 4.791], [1.282, 4.255, 7.488]], "O": [[7.249, 9.775, 10.573], [10.613, 6.496, 2.156], [4.325, 8.236, 7.326], [2.933, 6.337, 2.013], [1.554, 0.816, 1.0], [8.274, 7.66, 1.923], [10.63, 7.379, 6.461], [0.155, 6.78, 9.494], [2.59, 4.907, 10.244], [1.485, 9.5, 9.797], [7.763, 2.323, 0.937], [5.313, 10.264, 2.419], [8.367, 1.055, 4.831], [3.873, 0.059, 7.193], [2.012, 6.712, 7.855], [2.962, 4.617, 4.238], [4.062, 5.642, 6.509], [6.343, 10.152, 8.01], [7.74, 10.277, 2.843], [2.028, 7.334, 4.553], [5.054, 7.605, 1.414], [6.318, 2.262, 3.338], [3.042, 9.607, 4.849], [3.54, 7.544, 9.678], [1.391, 9.422, 7.314], [8.596, 3.637, 3.3], [7.917, 7.081, 9.722], [10.184, 9.2, 0.828], [9.927, 1.301, 7.392], [6.825, 5.348, 7.097], [9.909, 0.871, 2.397], [5.151, 5.822, 8.862]], "Zr": [[5.608, 9.194, 6.108], [7.805, 8.706, 8.462], [0.152, 0.159, 8.8], [1.096, 9.143, 5.31], [8.839, 0.003, 0.894], [1.473, 5.121, 2.852], [3.728, 0.4, 1.408], [3.435, 8.034, 3.2], [1.849, 5.604, 5.874], [9.509, 6.732, 0.41], [6.473, 8.512, 2.353], [3.275, 9.491, 8.723], [4.368, 3.174, 4.388], [1.945, 2.773, 0.05], [6.791, 4.03, 2.04], [7.11, 5.24, 9.645], [6.45, 6.221, 5.028], [1.263, 1.461, 3.058], [4.102, 6.129, 0.285], [5.314, 1.565, 7.253], [9.683, 3.322, 1.032], [10.397, 3.167, 8.323]]}}, "structure_relaxed_by_dft": {"cubic_cell_side_angstrom": 10.68, "positions_angstrom": {"Al": [[9.442, 7.342, 3.222], [5.13, 4.562, 7.4], [1.278, 5.394, 9.115], [4.948, 2.94, 10.081], [2.615, 2.846, 7.614], [9.373, 10.58, 3.827], [5.939, 10.639, 9.741], [7.695, 3.8, 6.992], [1.242, 9.667, 0.856], [0.462, 7.946, 8.107], [9.8, 1.649, 5.711], [6.353, 0.51, 3.593], [3.818, 6.736, 8.026], [9.039, 7.751, 5.695], [3.586, 0.577, 5.208], [9.402, 4.676, 4.555], [7.843, 2.178, 9.801], [7.57, 2.714, 4.632]], "N": [[5.517, 0.357, 5.207], [5.662, 4.51, 0.306], [9.668, 9.141, 8.445], [9.806, 8.811, 4.291], [7.424, 8.141, 6.488], [8.52, 6.325, 4.533], [0.909, 3.286, 2.037], [3.461, 2.302, 6.05], [2.483, 9.368, 2.115], [0.094, 4.085, 10.159], [4.257, 10.317, 10.222], [3.82, 2.377, 0.696], [6.254, 3.036, 6.074], [4.291, 3.233, 8.368], [3.282, 1.491, 3.477], [1.535, 1.867, 8.834], [5.872, 4.868, 3.681], [5.6, 8.0, 4.178], [8.371, 5.0, 0.768], [9.532, 1.348, 10.106], [8.202, 3.657, 8.744], [0.459, 4.992, 4.56], [9.058, 3.401, 5.859], [6.18, 1.71, 9.368], [0.355, 0.595, 4.786], [1.273, 4.254, 7.499]], "O": [[7.223, 9.76, 10.599], [10.613, 6.484, 2.16], [4.322, 8.223, 7.315], [2.942, 6.347, 2.026], [1.572, 0.819, 1.005], [8.282, 7.659, 1.901], [10.617, 7.397, 6.461], [0.155, 6.771, 9.49], [2.585, 4.904, 10.242], [1.483, 9.497, 9.796], [7.742, 2.314, 0.945], [5.359, 10.298, 2.399], [8.345, 1.066, 4.806], [3.879, 0.037, 7.153], [2.003, 6.709, 7.852], [2.975, 4.617, 4.232], [4.042, 5.622, 6.51], [6.333, 10.156, 8.02], [7.769, 10.269, 2.84], [2.021, 7.326, 4.562], [5.072, 7.593, 1.387], [6.315, 2.271, 3.345], [3.028, 9.602, 4.853], [3.54, 7.55, 9.669], [1.384, 9.419, 7.322], [8.607, 3.648, 3.268], [7.928, 7.061, 9.699], [10.206, 9.239, 0.854], [9.9, 1.292, 7.386], [6.814, 5.345, 7.089], [9.907, 0.915, 2.383], [5.132, 5.812, 8.853]], "Zr": [[5.59, 9.2, 6.099], [7.789, 8.704, 8.457], [0.135, 0.155, 8.81], [1.083, 9.128, 5.321], [8.83, 10.678, 0.9], [1.484, 5.115, 2.847], [3.751, 0.404, 1.42], [3.446, 8.022, 3.221], [1.853, 5.579, 5.882], [9.502, 6.692, 0.407], [6.479, 8.524, 2.319], [3.266, 9.478, 8.717], [4.364, 3.161, 4.392], [1.957, 2.778, 0.061], [6.781, 4.02, 2.028], [7.092, 5.237, 9.618], [6.464, 6.234, 5.029], [1.27, 1.473, 3.063], [4.098, 6.129, 0.284], [5.306, 1.559, 7.264], [9.669, 3.284, 1.065], [10.395, 3.151, 8.35]]}}, "run_times": ["melt and quench on the learned potential PET-MAD-S 1.6 (with VASP's single points, to correct its pressure), 6 runs (98 to 100 atoms): 5,174 to 11,827 s each on 4 vCPUs (AMD EPYC).", "r²SCAN+rVV10 relaxation in VASP, 6 runs (98 to 100 atoms): 191 to 494 s each on 16 vCPUs (AMD EPYC, Intel Xeon).", "r²SCAN response to a field in VASP, 4 runs (98 to 100 atoms): 966 to 1,934 s each on 16 vCPUs (AMD EPYC).", "r²SCAN+rVV10 force constants in VASP, 4 runs (98 to 100 atoms): 424 to 688 s each on 16 vCPUs (AMD EPYC).", "r²SCAN+rVV10 elastic constants in VASP, 6 runs (98 to 100 atoms): 698 to 1,041 s each on 16 vCPUs (AMD EPYC).", "HSE06 levels in VASP, 4 runs (98 to 100 atoms): 141 to 228 s each on 16 vCPUs (AMD EPYC, Intel Xeon).", "r²SCAN optical spectrum in VASP, 4 runs (98 to 100 atoms): 498 to 698 s each on 16 vCPUs (AMD EPYC, Intel Xeon)."]}